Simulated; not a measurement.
{"formula": "YbAuAl", "space_group": "Pnma", "property": "Bader charges", "method": {"name": "r²SCAN, with Bader's analysis of the density", "program": "our DFT code", "known_error": "In our tests on over 100 crystals, our DFT code's and VASP's mean charges of an element differed by 0.01 e in the median, and by about 0.3 e at most, in perchlorates, where our DFT code's match a calculation with all the electrons."}, "notes": ["A Bader charge is not an oxidation state: in a salt it's usually smaller, and in an alloy it also counts how the atoms share the space.", "Our own script averages the atoms' charges, and gives any maximum of the density on a bond between two like atoms of a non-metal or metalloid to those atoms.", "Electrons between the atoms, as in an electride, count as an atom's unless the density has a maximum there.", "The values leave out spin–orbit coupling.", "The remaining notes are on the crystal's structure and ground state.", "r²SCAN binds trivalent Yb too weakly, by about 0.6 eV for each Yb atom beyond its usual error, and divalent YbCl₂ by 0.4, in our tests against measurement. It also puts Yb's filled 4f levels too high, which narrows the gap of a compound of divalent Yb or closes it."], "caution": "The crystal's structure or ground state is in some doubt; see the notes after the results.", "structure": {"cell": {"a": 7.176, "b": 4.475, "c": 7.706}, "sites": [["Yb", "4c", 0.0145, 0.25, 0.1871], ["Au", "4c", 0.2872, 0.25, 0.892], ["Al", "4c", 0.1598, 0.25, 0.5702]], "relaxed_in": "r²SCAN", "starting_structure": "a calculated one from the Materials Project"}, "values": {"mean_charges_e": {"Yb": 1.4, "Au": -2.65, "Al": 1.24}, "mean_basin_volumes_Å3": {"Yb": 16.5, "Au": 33.8, "Al": 11.6}}, "ground_state": {"method": "r²SCAN", "program": "our DFT code", "energy_above_hull_meV_per_atom": 0, "magnetic_order": "none"}, "notes_on_the_results": {"notes": ["The remaining notes are on the crystal's structure and ground state.", "Learned potentials relaxed some other structures of this formula and put them higher, and DFT didn't calculate them, so one may still be lower.", "Spin–orbit coupling takes the ground state's density of states at the Fermi level from 0.76 to 1.66 per eV per atom. So large a change may come from a sharp peak, and is then unreliable."]}, "run_times": {"this_property": ["Our DFT code, r²SCAN single point with Bader charges (12 atoms, 360 k-points): 25 s on 16 vCPUs (AMD EPYC)."]}}